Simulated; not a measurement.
{"formula": "Cs2SrAs2O7", "space_group": "C2/c", "property": "refractive index and optical absorption", "method": {"name": "r²SCAN by independent particles, moved to HSE06's gap, without excitons, local fields, phonons or spin–orbit coupling", "program": "dft", "known_error": "In our tests on 54 crystals with direct gaps over 1.2 eV, it missed the refractive index measured below the gap by 3% on average, while Abbe numbers were about a quarter too high, and absorption near the edge was often only half the measured."}, "notes": ["The remaining notes are on the crystal's structure and ground state.", "The gap in r²SCAN is typically 20 to 30% too narrow, by our tests."], "values": {"refractive_index_at_long_wavelengths": 1.67, "electronic_permittivity": 2.79, "refractive_index_at_589_nm": 1.69, "refractive_index_at_589_nm_by_polarisation": {"nearly perpendicular to the ab plane": 1.67, "at 7° from a": 1.7, "along b": 1.71}, "birefringence_at_long_wavelengths": 0.038, "birefringence_at_589_nm": 0.04, "abbe_number": 55, "onset_of_direct_absorption_at_1_per_μm_eV": 6.28, "onset_above_band_gap_eV": 0.48, "onset_of_direct_absorption_at_10_per_μm_eV": 6.92, "direct_absorption_at_589_nm_per_μm": 0, "efficiency_of_an_ideal_solar_cell_0.5_μm_thick_by_direct_absorption_percent": 0.0}, "structure": {"cell": {"a": 10.864, "b": 6.21, "c": 13.988, "beta": 106.67}, "sites": [["Cs", "8f", 0.1481, 0.2186, 0.6696], ["Sr", "4c", 0.25, 0.25, 0], ["As", "8f", 0.0332, 0.2751, 0.3707], ["O", "4e", 0, 0.1539, 0.25], ["O", "8f", 0.1084, 0.4913, 0.8675], ["O", "8f", 0.1122, 0.3057, 0.1125], ["O", "8f", 0.1226, 0.0828, 0.4401]], "relaxed_in": "r²SCAN", "starting_structure": "a guess, made by putting other elements into another crystal's structure, and relaxing or resizing it with learned potentials"}, "ground_state": {"method": "r²SCAN", "program": "dft", "energy_above_hull_meV_per_atom": 0, "magnetic_order": "none"}, "notes_on_the_results": {"notes": ["Every transition is moved up by 1.15 eV, which makes the least direct gap 5.80 eV, as in HSE06. That is also its band gap.", "The transition across r²SCAN's least direct gap, at Γ, is weak: its Kane energy 2|p|²/m is 0.02 eV, as a mean over polarisations. That is summed over the 2 transitions within about 0.03 eV of the lowest. The first transition at that point whose mean Kane energy is 1 eV or more lies 0.53 eV higher.", "Direct absorption that is under 1 per μm, but can still matter in a thick piece, begins at the least direct gap of 5.80 eV.", "Some polarisation reaches 1 per μm at 6.18 eV, and at 6.37 eV all of them do, a spread of 0.19 eV. The first polarisation lies at 24° from a and the last along b, 90° apart.", "Up to 13 eV, the mean ε₂, smoothed by 0.1 eV, has peaks of 2.9 at 8.0 eV, 2.4 at 9.8 eV and 2.8 at 11.0 eV.", "The onsets share the error of HSE06's gap. In our tests on crystals other than halides to which it gave 4 to 6 eV, HSE06 missed 14 measured band gaps by 0.4 eV on average, nearly always too narrow, and 28 edges of absorption by as much, either way."]}, "run_times": {"this_property": ["HSE06 single point with band energies (24 atoms, 15 k-points, bands at 5 k-points): 22 s on 16 vCPUs (Intel Xeon).", "r²SCAN single point with independent-particle optics (24 atoms, 50 k-points, 199 bands, k·p interpolation between the k-points): 38 s on 16 vCPUs (Intel Xeon).", "r²SCAN single point with independent-particle optics (24 atoms, 50 k-points, 1 k-point for the optics, 63 empty bands): 15 s on 16 vCPUs (Intel Xeon).", "Together these used 20 vCPU-minutes."]}}